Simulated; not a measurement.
{"formula": "La5Sb4P", "space_group": "I4/mmm", "property": "band gap", "method": {"name": "HSE06, without phonons or spin–orbit coupling, but for the values that name the coupling", "program": "dft", "known_error": "In our tests HSE06 closed several narrow gaps, of up to 0.3 eV, and an optical one of 0.75 eV. A zero can also be false where the real crystal has a lower symmetry."}, "caution": "The crystal's structure or ground state is in some doubt; see the notes after the results.", "structure": {"cell": {"a": 4.561, "c": 32.142}, "sites": [["La", "2a", 0, 0, 0], ["La", "4e", 0, 0, 0.1998], ["La", "4e", 0, 0, 0.4057], ["Sb", "4e", 0, 0, 0.0989], ["Sb", "4e", 0, 0, 0.3019], ["P", "2b", 0, 0, 0.5]], "relaxed_in": "r²SCAN+rVV10", "starting_structure": "a calculated one from the Alexandria database"}, "values": {"band_gap_eV": 0.0, "band_gap_with_spin_orbit_eV": 0.0}, "ground_state": {"method": "r²SCAN+rVV10", "program": "dft", "energy_above_hull_meV_per_atom": 38, "band_gap_eV": 0.0, "band_gap_with_spin_orbit_eV": 0.0, "magnetic_order": "none"}, "notes_on_the_results": {"notes": ["The valence and conduction bands overlap, by at least 0.26 eV.", "When HSE06 is made self-consistent with spin–orbit coupling, any gap is still under 0.05 eV.", "The remaining notes are on the crystal's structure and ground state.", "The ground state's bands, in r²SCAN+rVV10, touch or overlap only slightly, and that functional can close a real gap."]}, "run_times": {"this_property": ["HSE06 single point with band energies (10 atoms, 49 k-points, bands at 5 k-points): 14 s on 16 vCPUs (AMD EPYC).", "HSE06+SOC single point with band energies (10 atoms, 49 k-points, bands at 3 k-points): 4.4 min on 32 vCPUs (Intel Xeon).", "Together these used 2.4 vCPU-hours."]}}